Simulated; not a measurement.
{"formula": "Y5Si4", "space_group": "Pnma", "property": "dilute substitutional solute", "of": {"solute": "Ti"}, "method": {"name": "r²SCAN supercell, relaxed in a fixed cell and corrected for its strain", "program": "dft", "known_error": "In pure non-magnetic metals, plain r²SCAN missed 22 measured heats of solution by 0.13 eV on average and up to 0.5, 32 changes of volume by 0.6 Å³ and up to 3.8, with transition metals' the worst, and 18 bindings with a vacancy by 0.07 eV and up to 0.2, and all three heats at saturation were 0.3 to 0.7 eV too high; no compound was checked; no magnet was checked in this functional."}, "notes": ["An element's sites are numbered in the order in which the structure lists them."], "caution": "Some of these results are doubtful; see the notes after them.", "structure": {"cell": {"a": 7.468, "b": 14.657, "c": 7.683}, "sites": [["Y", "4c", 0.1411, 0.25, 0.0099], ["Y", "8d", 0.0333, 0.598, 0.6835], ["Y", "8d", 0.1862, 0.622, 0.1788], ["Si", "4c", 0.0173, 0.25, 0.6012], ["Si", "4c", 0.2561, 0.25, 0.375], ["Si", "8d", 0.1406, 0.0416, 0.9743]], "relaxed_in": "r²SCAN", "starting_structure": "a calculated one from the Materials Project"}, "values": {"replaces": "Y", "site": ["Y", "4c", 0.1411, 0.25, 0.0099], "heat_of_solution_from_its_element_eV": -0.24, "chemical_potential_of_the_replaced_atom_for_that_heat_from_its_element_eV": -0.44, "heat_of_solution_at_saturation_eV": 0.23, "change_of_volume_Å3_per_solute_atom": -12.8, "solute_moment_μB": 1.5}, "ground_state": {"method": "r²SCAN", "program": "dft", "energy_above_hull_meV_per_atom": 12, "magnetic_order": "ferromagnetic", "kind_of_order_is_decided_in_this_method": false}, "notes_on_the_results": {"notes": ["One atom of Ti took the place of one of Y or Si in a ferromagnetic supercell of 72 atoms that repeats every 10.7 Å, and the atoms were relaxed in the fixed cell. Each of six unlike sites was calculated.", "Its heat of solution on Y1 is −0.24 eV, counted from ω-Ti (space group P6/mmm, lower in r²SCAN than its usual form), so dissolving it gives off heat. That is for the growth of the host that favours the solute most, with a chemical potential, counted from the element at 0 K, of −0.44 eV for Y, in equilibrium with solid Y₅Si₃ from the Materials Project and solid YSi from the Materials Project. The heat would be 0.29 eV on Y3, 1.21 eV on Y2, 1.59 eV on Si1, 1.80 eV on Si2 and 1.85 eV on Si3, in the growth that favours each. At saturation the heat on Y1 is 0.23 eV, with chemical potentials, counted from the elements at 0 K, of −0.46 eV for Ti and −0.44 eV for Y, in equilibrium with solid Y₅Si₃ from the Materials Project and solid Ti₅Si₃ from the Materials Project. The higher the heat at saturation, the less dissolves.", "With the Ti on Y1, relaxing moves the nearest atoms: 6 Si by between 0.10 Å inwards and 0.01 Å outwards; 6 Y by 0.07 Å inwards on average. The Ti stays on the site, and as nearest neighbours has 6 Si at 2.84 to 3.27 Å and 6 Y at 3.34 to 3.41 Å. By the cell's stress and the host's bulk modulus, each atom of Ti would shrink the crystal by 12.8 Å³, or 55% of a mean atom's volume. For the fixed cell's strain, 0.02 eV has been taken off its energy there. The Ti has a moment of 1.47 μB, along the host's. It changes the crystal's net moment by −0.60 μB.", "On Y3 the Ti would change the volume by −16.0 Å³, has a moment of 0.94 μB along the host's, and has 6 Si at 2.77 to 2.89 Å and 2 Y at 3.29 Å. On Y2 it would change the volume by −8.4 Å³, has a moment of 1.26 μB along the host's, and has 6 Si at 2.78 to 3.09 Å and 2 Y at 3.29 Å. On Si1 it would change the volume by +8.6 Å³, has a moment of 1.19 μB along the host's, and has 1 Si at 2.55 Å and 5 Y at 2.90 to 3.07 Å. On Si2 it would change the volume by +9.4 Å³, has a moment of 1.48 μB along the host's, and has 1 Si at 2.58 Å and 2 Y at 2.94 to 3.06 Å.", "No site between the atoms was calculated. Each cell was relaxed again after the Ti had been pushed 0.3 Å off its place, so that no symmetry could hold it. That gained no more than 0.02 eV. A lower form may still have been missed. Zero-point motion and the entropy of vibrations are left out.", "The real host may have no moments, and any that they induce on the solute would then be false too.", "The remaining notes are on the crystal's structure and ground state.", "The magnetic order is undecided, since the lowest states are too close to rank with confidence. DFT often gives a metal weak moments that the real one lacks, so this one's may not be real."]}, "run_times": {"this_property": ["Choice of a supercell: 2 s on 16 vCPUs (AMD EPYC).", "r²SCAN single point (36 atoms, 216 k-points, spin-polarised): 2.5 min on 16 vCPUs (AMD EPYC).", "r²SCAN single point, 20 runs (spin-polarised): from 1.9 min (36 atoms, 216 k-points) to 28 min (72 atoms, 108 k-points) on 16 vCPUs (AMD EPYC), summing to 2.5 h.", "r²SCAN relaxation in a fixed cell, 18 runs (72 atoms, 16 k-points, spin-polarised): from 3.1 min (4 steps) to 7.0 min (6 steps) on 16 vCPUs (AMD EPYC), summing to 86 min.", "Together these used 64 vCPU-hours.", "Its runs, timed or not, include those on the perfect crystal, but not any shared ones behind its elements' energies and its competing phases."]}}